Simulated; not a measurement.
{"formula": "SrMg2Ga4Al", "space_group": "R-3m", "property": "plasma frequency and Fermi velocity", "method": {"name": "r²SCAN", "program": "The DFT code and BoltzTraP2 26.3.1", "known_error": "In our tests on 28 metals, its plasma frequencies missed the measured ones by 13% in the median and were mostly too high, most of all in the magnets Fe and FeSn, at 1.7 and 2.6 times the measured."}, "notes": ["BoltzTraP2 interpolated the bands from 2317 irreducible k-points. The sums over the Fermi surface are at 300 K, without spin–orbit coupling. The plasma frequency is Drude's, unscreened. All electrons are taken to have one mean free path λ, which isn't calculated. Correlations that make electrons heavier are left out."], "structure": {"cell": {"a": 4.663, "c": 27.317}, "sites": [["Sr", "3a", 0, 0, 0], ["Mg", "6c", 0, 0, 0.2339], ["Ga", "6c", 0, 0, 0.1281], ["Ga", "6c", 0, 0, 0.4043], ["Al", "3b", 0, 0, 0.5]], "relaxed_in": "r²SCAN", "starting_structure": "a calculated one from the Alexandria database"}, "values": {"plasma_frequency_eV": 5.71, "rms_fermi_velocity_1e5_m_per_s": 8.83, "resistivity_times_mean_free_path_1e-16_ohm_m2": 14.2, "lowest_plasma_frequency_eV": 2.78, "highest_plasma_frequency_eV": 6.71, "resistivity_times_mean_free_path_along_best_axis_1e-16_ohm_m2": 10.6, "resistivity_times_mean_free_path_along_worst_axis_1e-16_ohm_m2": 44.6}, "ground_state": {"method": "r²SCAN", "program": "dft", "energy_above_hull_meV_per_atom": 145, "magnetic_order": "none"}, "notes_on_the_results": {"notes": ["The plasma frequency is 6.71 eV in the ab plane and 2.78 along c, with a root mean square of 5.71. On their own k-mesh, these sums have 0.34 states per eV and atom at the Fermi level.", "The resistivity times λ is 10.6 × 10⁻¹⁶ Ω m² in the ab plane and 44.6 along c, with a harmonic mean of 14.2."]}, "run_times": {"this_property": ["r²SCAN single point with band energies (8 atoms, 338 k-points, bands at 50 k-points): 7 s on 4 vCPUs (AMD EPYC).", "r²SCAN single point with band energies, 8 runs (8 atoms, 338 k-points): from 5 s (bands at 144 k-points) to 24 s (bands at 2,317 k-points) on 16 vCPUs, summing to 1.9 min.", "BoltzTraP2, band interpolation and Boltzmann transport, 5 runs (8 atoms, 5 bands): from 6 s (50 irreducible k-points) to 38 s (2,317 irreducible k-points) on 4 vCPUs (AMD EPYC), summing to 79 s.", "Together these used 37 vCPU-minutes."]}}